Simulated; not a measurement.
{"formula": "PbAlO(AsO4)", "space_group": "C2/c", "property": "effective masses", "method": {"name": "r²SCAN without spin–orbit coupling or phonons, as the bare bands' conductivity masses, averaged over each edge's carriers at 300 K", "program": "The DFT code and BoltzTraP2 26.3.1", "known_error": "Without spin–orbit coupling, masses in compounds of Tl, Pb, Bi, Po or At can be far off, and in our tests on two lead chalcogenides were about four times the measured ones or more."}, "notes": ["A carrier's mass is the harmonic mean over directions.", "The distance to the next band is the least at one k-point, among the states within 0.1 eV of the edge.", "Spin–orbit coupling on its heavy atoms can change the masses markedly.", "Coordinates of k are in the reciprocal axes of the conventional cell.", "The remaining notes are on the crystal's structure and ground state.", "The gap in r²SCAN is typically 20 to 30% too narrow, by our tests.", "With spin–orbit coupling a gap in r²SCAN is usually too narrow, so it needn't be nearer the real one than the gap without."], "values": {"electron_mass_mₑ": 1.1, "electron_masses_by_direction_mₑ": {"at 11° from [101]": 0.78, "at 11° from [10−1]": 1.2, "along b": 1.6}, "electron_density_of_states_mass_mₑ": 2.8, "effective_density_of_conduction_states_at_300_K_per_cm3": 1.2e+20, "conduction_bottom_at": "zone-boundary point k = (0.5, 0.5, −0.5)", "distance_to_the_next_conduction_band_eV": 0.44, "hole_mass_mₑ": 1.4, "hole_masses_by_direction_mₑ": {"along b": 0.76, "at 5° from [101]": 2.1, "at 5° from [10−1]": 3.5}, "hole_density_of_states_mass_mₑ": 1.7, "effective_density_of_valence_states_at_300_K_per_cm3": 5.7e+19, "valence_top_at": "Γ", "distance_to_the_next_valence_band_eV": 0.5}, "structure": {"cell": {"a": 6.879, "b": 9.032, "c": 6.927, "beta": 113.03}, "sites": [["Pb", "4e", 0, 0.3136, 0.25], ["Al", "4a", 0, 0, 0], ["As", "4e", 0, 0.6891, 0.25], ["O", "4e", 0, 0.0594, 0.25], ["O", "8f", 0.0975, 0.1992, 0.609], ["O", "8f", 0.1938, 0.4149, 0.9214]], "relaxed_in": "r²SCAN", "starting_structure": "a calculated one from the Alexandria database"}, "ground_state": {"method": "r²SCAN", "program": "dft", "energy_above_hull_meV_per_atom": 52, "magnetic_order": "none"}, "run_times": {"this_property": ["r²SCAN single point with band energies, 5 runs (16 atoms, 48 k-points): from 6 s (bands at 88 k-points) to 11 s (bands at 320 k-points) on 16 vCPUs, summing to 37 s.", "BoltzTraP2, band interpolation and Boltzmann transport (16 atoms, 3 bands, 610 irreducible k-points): 7 s on 4 vCPUs (Intel Xeon).", "Together these used 10 vCPU-minutes."]}}